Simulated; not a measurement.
{"formula": "HfNi2Si2", "space_group": "I4/mmm", "property": "Bader charges", "method": {"name": "r²SCAN, with Bader's analysis of the density", "program": "our DFT code", "known_error": "In our tests on over 100 crystals, our DFT code's and VASP's mean charges of an element differed by 0.01 e in the median, and by about 0.3 e at most, in perchlorates, where our DFT code's match a calculation with all the electrons."}, "notes": ["A Bader charge is not an oxidation state: in a salt it's usually smaller, and in an alloy it also counts how the atoms share the space.", "Our own script averages the atoms' charges, and gives any maximum of the density on a bond between two like atoms of a non-metal or metalloid to those atoms.", "Electrons between the atoms, as in an electride, count as an atom's unless the density has a maximum there.", "The values leave out spin–orbit coupling."], "values": {"mean_charges_e": {"Hf": 1.75, "Ni": -0.64, "Si": -0.24}, "mean_basin_volumes_Å3": {"Hf": 13.5, "Ni": 12.7, "Si": 13.9}}, "structure": {"cell": {"a": 3.727, "c": 9.607}, "sites": [["Hf", "2a", 0, 0, 0], ["Ni", "4d", 0, 0.5, 0.25], ["Si", "4e", 0, 0, 0.3802]], "relaxed_in": "r²SCAN", "starting_structure": "a calculated one from the Materials Project"}, "ground_state": {"method": "r²SCAN", "program": "our DFT code", "energy_above_hull_meV_per_atom": 0, "magnetic_order": "none"}, "run_times": {"this_property": ["Our DFT code, r²SCAN single point with Bader charges (5 atoms, 1,600 k-points): 15 s on 4 vCPUs (AMD EPYC)."]}}